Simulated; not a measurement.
{"formula": "CoGe", "space_group": "C2/m", "property": "relaxed structure and formation energy", "method": {"name": "r²SCAN", "program": "dft", "known_error": "On magnetic metals in our tests, it missed measured formation enthalpies by 0.08 eV per atom and volumes by 2% on average. Its competing phases and elements may have used any of our builds. Put on one zero, their energies agreed within 0.13 meV per atom in nine of ten, but about one magnetic run in fifty ended in another state."}, "notes": ["A learned potential took the relaxation's first steps, and DFT finished it. No distortion of lower symmetry was looked for, except any that an order of spins or orbitals brings, so the crystal may be unstable against one.", "The hull is built from a list of measured and predicted phases of these elements, in the same method. Most of those were relaxed by a learned potential and then loosely by DFT, which in a few left the potential's cell as it was.", "In our tests the cohesive energies of 22 transition metals missed by 0.4 eV per atom on average, and a compound carries its elements' errors in proportion.", "The states at the Fermi level are averaged over about 0.1 eV.", "A crystal with this formula and space group has been made, but this one began from another, predicted structure, and needn't have the same arrangement of atoms.", "The formation energy is relative to ferromagnetic fcc Co (lower in r²SCAN than its usual form) and diamond Ge.", "r²SCAN puts the magnetic metals Cr, Fe and Co too low in energy beside many of their compounds, so one that has been made can seem unstable, most of all where that element is among its competing phases. In our tests, the formation energies of CoSb, Co₂P, Zr₂Co, HfCo₂, FeGe, FeSi and Cr₃Si lay about 0.1 to 0.2 eV per atom above measured ones, but those of Pt's alloys with Cr or Fe (CrPt₃, FePt, FePt₃ and Fe₃Pt) lay about as far below.", "r²SCAN can give a metal moments that are too large, or that the real one lacks, and can choose the wrong order."], "caution": "Some of these results are doubtful; see the notes after them.", "values": {"formation_energy_eV_per_atom": 0.07, "energy_above_hull_meV_per_atom": 175, "cohesive_energy_eV_per_atom": 4.23, "band_gap_eV": 0.0, "states_at_fermi_level_per_eV_per_atom": 0.6, "unenhanced_sommerfeld_coefficient_mJ_per_K2_per_mol_of_atoms": 1.43, "density_g_per_cm3": 8.95, "volume_Å3_per_atom": 12.2, "magnetic_order": "antiferromagnetic", "kind_of_order_is_decided_in_this_method": true, "net_moment_μB_per_formula_unit": 0.0, "dimensions_of_bonding": 3, "is_polar": false, "nearest_neighbours_Å": {"Co–Ge": 2.39}, "neighbours": {"Co": "7 Ge at 2.39 to 2.50 Å and 6 Co at 2.72 to 2.92 Å", "Ge": "7 Co at 2.39 to 2.50 Å and 6 Ge at 2.80 to 2.92 Å"}, "lowest_mixture_of_other_formulas": [{"formula": "Co4Ge5", "space_group": "P-4c2", "share_of_atoms": 0.643, "formation_energy_eV_per_atom": -0.02, "structure_is_by_analogy": true}, {"formula": "Co3Ge2", "space_group": "R-3m", "share_of_atoms": 0.357, "formation_energy_eV_per_atom": -0.025, "structure_is_from": "OQMD"}], "energy_above_that_mixture_meV_per_atom": 92}, "measured": ["Measured on CoGe (P213): band gap 0 eV (metallic, no gap).", "Measured on CoGe (Ni3Sn4 type, C2/m): density 8.24 g/cm³ (pycnometric)."], "structure": {"cell": {"a": 8.495, "b": 2.917, "c": 4.047, "beta": 103.25}, "sites": [["Co", "4i", 0.1128, 0, 0.299], ["Ge", "4i", 0.3786, 0, 0.1955]], "relaxed_in": "r²SCAN", "before_relaxation": {"source": "a calculated one from the Alexandria database", "space_group": "C2/m", "cell": {"a": 8.566, "b": 2.985, "c": 4.028, "beta": 103.25}, "sites": [["Co", "4i", 0.1123, 0, 0.2981], ["Ge", "4i", 0.3787, 0, 0.1958]]}}, "notes_on_the_results": {"notes": ["The crystal lies 175 meV per atom above another structure of this formula, one built by analogy with a form of NiGe, in space group Pnma. That structure has a formation energy of −0.104 eV per atom and 13.1 Å³ per atom, and is listed with 8 atoms in its primitive cell. On its own mesh of k-points, that structure's gap is 0.2 eV in r²SCAN (a full calculation may find another magnetic order, and a gap that differs by about 1 eV).", "Another structure of this formula, one from the Materials Project in space group P2_13, lies 90 meV per atom below the crystal."]}, "run_times": {"relaxation_and_ground_state": ["The learned potential PET-OMat, first guess at the structure, which DFT may not use (4 atoms): 7 s on 4 vCPUs (Intel Xeon).", "r²SCAN single point, 13 runs: from 7 s (4 atoms, 672 k-points, light settings) to 37 s (8 atoms, 384 k-points, spin-polarised, light settings) on 4 vCPUs, summing to 4.1 min.", "r²SCAN single point, 6 runs (spin-polarised): from 8 s (8 atoms, 360 k-points, light settings) to 22 s (8 atoms, 2,340 k-points) on 16 vCPUs, summing to 84 s.", "r²SCAN relaxation, 7 runs: from 9 s (4 atoms, 864 k-points, spin-polarised, 6 steps) to 51 s (4 atoms, 4,680 k-points, spin-polarised, 4 steps) on 16 vCPUs, summing to 2.7 min.", "r²SCAN single point with band energies (8 atoms, 2,340 k-points, bands at 617 k-points, spin-polarised): 34 s on 16 vCPUs (AMD EPYC).", "Together these used 91 vCPU-minutes."]}}